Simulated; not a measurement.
{"series": "A radical breaks one of a surface atom's bonds (the etchant: Cl; the surface: Si(100)-(2×1), with one Cl on each dimer atom; the site: 1; the atom's end groups: Cl; the atom's bonds to the solid: 3; the atom that the radical attacks: the reacting one; the strain, in %: 2; the kind of bond: one to the solid)", "what_changes": "the bond", "about": "These values are gathered from the members' own records, and the series may have further members that aren't given here. A pair of members is compared in the methods that have both. The methods disagree on it if two put it in opposite orders, each by more than any stated margin, and it's otherwise too close to tell if one is within that margin. Signs are counted likewise. A percentage is null where the mean size is within the margin. Agreement between methods doesn't show that they're right.", "quantities": [{"quantity": "the adsorption energy, in eV", "methods_and_checks": ["Plane-wave PAW DFT on slabs in the DFT code, with no zero-point terms. A learned potential proposed the structures, r²SCAN+rVV10 converged them, and any other method is a single point on those. For five abstractions of H from silanes and germane by H or Br atoms in the gas, whose measured activation energies are 0.03 to 0.22 eV, r²SCAN+rVV10 and HSE06-D3(BJ) gave no barrier, and CCSD(T) on r²SCAN+rVV10's paths was 67% too low, so all missed our mark. The highest step of one atom's removal didn't predict the measured activation energies of eight whole etches of Si and SiO₂, and missed our mark. Three of those, all by halogens or their atoms, had a stage for which no path to a stable product was found, and the other five were off by 0.8 eV on average (about 80%). RPBE has no dispersion term, so can put a state that dispersion binds, as it does a large adsorbed molecule, far too high. The methods' agreement is therefore also counted without it. A value “on a cluster” is a hybrid's on the slab, corrected to the named method on a cluster that is cut from it, and so isn't independent of that hybrid's."], "members": [{"member": "to *Si (a back bond)", "note": "Its own record lists a doubt.", "r²SCAN+rVV10": -0.3, "CCSD(T) on a cluster": -0.05, "HSE06-D3(BJ)": -0.23, "rev-vdW-DF2": -0.41, "RPBE": -0.11, "ωB97M-V on a cluster": -0.12}, {"member": "to *SiCl (a dimer bond)", "note": "Its own record lists a doubt.", "r²SCAN+rVV10": -0.3, "CCSD(T) on a cluster": -0.07, "HSE06-D3(BJ)": -0.23, "rev-vdW-DF2": -0.4, "RPBE": -0.11, "ωB97M-V on a cluster": -0.13}], "agreement": {"margin": 0.03, "all methods but CCSD(T) on a cluster and RPBE and ωB97M-V on a cluster": {"on_each_member's_sign": {"agree": 2, "disagree": 0}, "on_each_pair's_order": {"agree": 0, "disagree": 0, "too_close_to_tell": 1}}, "all methods": {"on_each_member's_sign": {"agree": 2, "disagree": 0}, "on_each_pair's_order": {"agree": 0, "disagree": 0, "too_close_to_tell": 1}}, "HSE06-D3(BJ) against r²SCAN+rVV10": {"on_each_member's_sign": {"agree": 2, "disagree": 0}, "on_each_pair's_order": {"agree": 0, "disagree": 0, "too_close_to_tell": 1}, "mean_difference": 0.07, "mean_absolute_difference_as_percent_of_the_mean_size": 23.3, "mean_absolute_difference_in_changes_between_members_as_percent_of_their_mean_size": null}, "rev-vdW-DF2 against r²SCAN+rVV10": {"on_each_member's_sign": {"agree": 2, "disagree": 0}, "on_each_pair's_order": {"agree": 0, "disagree": 0, "too_close_to_tell": 1}, "mean_difference": -0.105, "mean_absolute_difference_as_percent_of_the_mean_size": 35.0, "mean_absolute_difference_in_changes_between_members_as_percent_of_their_mean_size": null}, "CCSD(T) on a cluster against r²SCAN+rVV10": {"on_each_member's_sign": {"agree": 2, "disagree": 0}, "on_each_pair's_order": {"agree": 0, "disagree": 0, "too_close_to_tell": 1}, "mean_difference": 0.24, "mean_absolute_difference_as_percent_of_the_mean_size": 80.0, "mean_absolute_difference_in_changes_between_members_as_percent_of_their_mean_size": null}, "RPBE against r²SCAN+rVV10": {"on_each_member's_sign": {"agree": 2, "disagree": 0}, "on_each_pair's_order": {"agree": 0, "disagree": 0, "too_close_to_tell": 1}, "mean_difference": 0.19, "mean_absolute_difference_as_percent_of_the_mean_size": 63.3, "mean_absolute_difference_in_changes_between_members_as_percent_of_their_mean_size": null}, "ωB97M-V on a cluster against r²SCAN+rVV10": {"on_each_member's_sign": {"agree": 2, "disagree": 0}, "on_each_pair's_order": {"agree": 0, "disagree": 0, "too_close_to_tell": 1}, "mean_difference": 0.175, "mean_absolute_difference_as_percent_of_the_mean_size": 58.3, "mean_absolute_difference_in_changes_between_members_as_percent_of_their_mean_size": null}}}, {"quantity": "the reaction energy, in eV", "methods_and_checks": ["Plane-wave PAW DFT on slabs in the DFT code, with no zero-point terms. A learned potential proposed the structures, r²SCAN+rVV10 converged them, and any other method is a single point on those. For five abstractions of H from silanes and germane by H or Br atoms in the gas, whose measured activation energies are 0.03 to 0.22 eV, r²SCAN+rVV10 and HSE06-D3(BJ) gave no barrier, and CCSD(T) on r²SCAN+rVV10's paths was 67% too low, so all missed our mark. The highest step of one atom's removal didn't predict the measured activation energies of eight whole etches of Si and SiO₂, and missed our mark. Three of those, all by halogens or their atoms, had a stage for which no path to a stable product was found, and the other five were off by 0.8 eV on average (about 80%). RPBE has no dispersion term, so can put a state that dispersion binds, as it does a large adsorbed molecule, far too high. The methods' agreement is therefore also counted without it. A value “on a cluster” is a hybrid's on the slab, corrected to the named method on a cluster that is cut from it, and so isn't independent of that hybrid's."], "members": [{"member": "to *Si (a back bond)", "note": "Its own record lists a doubt.", "r²SCAN+rVV10": -1.55, "CCSD(T) on a cluster": -1.31, "HSE06-D3(BJ)": -1.51, "rev-vdW-DF2": -1.53, "RPBE": -0.81, "ωB97M-V on a cluster": -1.49}, {"member": "to *SiCl (a dimer bond)", "note": "Its own record lists a doubt. It's to the lowest product found. The path's own is -1.80 eV in r²SCAN+rVV10. In the lowest product one of the etchant's atoms bridges two others.", "HSE06-D3(BJ)": -1.81, "RPBE": -0.97}]}]}